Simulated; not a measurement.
{"formula": "Nb2Co5GaB2", "space_group": "P4/mbm", "property": "a calculation that gave no result", "of": {"calculation": "magnetocrystalline anisotropy", "settings": {"functional": "r2SCAN", "self-consistent": false}}, "method": {"name": "magnetocrystalline anisotropy, for the crystal as relaxed in r²SCAN", "program": "dft"}, "notes": ["The remaining notes are on the crystal's structure and ground state.", "r²SCAN puts the magnetic metals Cr, Fe and Co too low in energy beside many of their compounds, so one that has been made can seem unstable, most of all where that element is among its competing phases.", "r²SCAN can give a metal moments that are too large, or that the real one lacks, and can choose the wrong order."], "caution": "The crystal's structure or ground state is in some doubt; see the notes after the results.", "structure": {"cell": {"a": 8.73, "c": 2.878}, "sites": [["Nb", "4g", 0.178, 0.678, 0], ["Co", "2c", 0, 0.5, 0.5], ["Co", "8j", 0.0665, 0.2216, 0.5], ["Ga", "2a", 0, 0, 0], ["B", "4g", 0.3797, 0.8797, 0]], "relaxed_in": "r²SCAN", "starting_structure": "a calculated one from the Alexandria database"}, "ground_state": {"method": "r²SCAN", "program": "dft", "energy_above_hull_meV_per_atom": 24, "magnetic_order": "ferromagnetic", "kind_of_order_is_decided_in_this_method": false}, "notes_on_the_results": {"notes": ["The anisotropy is not settled, since the spins' response to spin–orbit coupling comes out unstable. An unstable response may be the method's fault, or the calculated collinear order may be no minimum.", "The remaining notes are on the crystal's structure and ground state.", "The magnetic order is undecided, since the lowest states are too close to rank with confidence."]}, "run_times": {"this_calculation": ["r²SCAN single point with force-theorem magnetic anisotropy, stopped by an error, 3 runs (20 atoms, 162 k-points, spin-polarised): 1.9 to 4.0 min each on 16 vCPUs (Intel Xeon), summing to 7.7 min."]}}